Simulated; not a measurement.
{"formula": "KNiH9C2O10", "space_group": "P-1", "property": "band gap and magnetic moments under pressure", "method": {"name": "r²SCAN+U (U = 2.4 eV on Ni), from cells of slightly less and more volume with the shape and atoms relaxed, at 0 K", "program": "dft", "known_error": "In our tests of r²SCAN on nine mostly stiff crystals without moments, the gap's dE/d ln V was on average 1.0 eV from the measured one and its dE/dP 7 meV per GPa, though a soft crystal's error per GPa can be many times that, and those tests say nothing of a magnet's slopes."}, "notes": ["The remaining notes are on the crystal's structure and ground state.", "In our tests on oxides of divalent Mn or Ni, the gap in r²SCAN with a U was mostly too narrow, by up to 1.8 eV.", "r²SCAN+U can choose the wrong magnetic order, or give one to a crystal that really has none."], "caution": "The crystal's structure or ground state is in some doubt; see the notes after the results.", "structure": {"cell": {"a": 5.335, "b": 6.618, "c": 6.928, "alpha": 63.34, "beta": 90.42, "gamma": 72.32}, "sites": [["K", "1a", 0, 0, 0], ["Ni", "1h", 0.5, 0.5, 0.5], ["H", "1c", 0, 0.5, 0], ["H", "2i", -0.0076, 0.3398, 0.4243], ["H", "2i", 0.1997, 0.7941, 0.5956], ["H", "2i", 0.3641, 0.2536, 0.8734], ["H", "2i", 0.4238, 0.0855, 0.7559], ["C", "2i", 0.3695, 0.3086, 0.2053], ["O", "2i", 0.1381, 0.7321, 0.504], ["O", "2i", 0.1998, 0.3279, 0.0536], ["O", "2i", 0.2831, 0.4387, 0.2983], ["O", "2i", 0.3945, 0.8386, 0.7497], ["O", "2i", 0.4694, 0.2117, 0.7721]], "relaxed_in": "r²SCAN+U (U = 2.4 eV on Ni)", "starting_structure": "a calculated one from the Open Quantum Materials Database"}, "values": {"gap_slope_with_pressure_meV_per_GPa": 35.4, "gap_slope_with_log_volume_eV": -1.17, "least_direct_gap_slope_with_log_volume_eV": -3.14, "log_moment_slope_with_log_volume": -0.02, "hydrostatic_bulk_modulus_GPa": 33.1}, "ground_state": {"method": "r²SCAN+U", "program": "dft", "energy_above_hull_meV_per_atom": 0, "band_gap_eV": 4.54, "magnetic_order": "ferromagnetic", "kind_of_order_is_decided_in_this_method": false}, "notes_on_the_results": {"notes": ["With 2% less and more volume (steps of 0.02 in ln V), and the shape and atoms relaxed, in the same magnetic order, the pressure changes by +0.71 and −0.62 GPa, which is a bulk modulus of 33.1 GPa. Each 1% of volume changes a by 0.29%, b by 0.19% and c by 0.24%, and the angles too.", "The r²SCAN+U gap changes by +21 meV when squeezed and by −26 meV when stretched, so dE/d ln V is −1.17 eV and dE/dP is 35.4 meV per GPa.", "The least direct gap changes by +62 meV when squeezed and by −64 meV when stretched, so its dE/d ln V is −3.14 eV and its dE/dP is 94.6 meV per GPa.", "The integral of the spin density's size, which is 0.09 μB per atom, changes by +0.04% when squeezed and by −0.04% when stretched, so d ln m/d ln V is −0.02. The net moment doesn't change.", "The remaining notes are on the crystal's structure and ground state.", "The magnetic order is undecided, since the lowest states are too close to rank with confidence.", "The gap depends on the order: in r²SCAN+U and on the same k-points, another state, with opposed spins and no net moment, has a gap that is 0.13 eV wider."]}, "run_times": {"this_property": ["r²SCAN+U relaxation in a fixed cell, 9 runs (23 atoms, 210 k-points, spin-polarised): from 51 s (3 steps) to 96 s (6 steps) on 16 vCPUs (AMD EPYC), summing to 11 min.", "r²SCAN+U single point with band energies, 3 runs (23 atoms, 210 k-points, bands at 80 k-points, spin-polarised): 21 to 30 s each on 16 vCPUs (AMD EPYC), summing to 80 s.", "Together these used 3.2 vCPU-hours."]}}